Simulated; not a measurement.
{"formula": "BaRu4Sn6", "space_group": "I-42m", "property": "Mössbauer parameters", "of": {"nucleus": "99Ru"}, "method": {"name": "r²SCAN", "program": "dft", "known_error": "In our tests its isomer shifts missed 11 measured ones by 0.06 mm/s on average, of a range of 1.9."}, "notes": ["The parameters are for atoms at rest. Velocities are for the γ ray of 89.4 keV. The coupling is eQVzz, for the excited level's tabulated quadrupole moment Q of +231 mb (Stone, IAEA, INDC(NDS)-0833, 2021).", "The isomer shift is against Ru metal, from the density at the nucleus by a straight line that is fitted to the measured shifts of 11 sites. Four of those are complex ions, which we calculated in salts of our own choice. We haven't compared this nucleus's calculated couplings with measured ones.", "Spin–orbit coupling is left out, which can move the gradients at and beside Sn. In our tests it moved some heavy elements' by next to nothing, and Bi's in Bi₂Se₃ by over half."], "structure": {"cell": {"a": 7.02, "c": 9.812}, "sites": [["Ba", "2a", 0, 0, 0], ["Ru", "8i", 0.1594, 0.1594, 0.4152], ["Sn", "4c", 0, 0.5, 0], ["Sn", "8i", 0.1849, 0.1849, 0.7031]], "relaxed_in": "r²SCAN", "starting_structure": "a calculated one, made by putting other elements into a structure from the Materials Project or the Crystallography Open Database and relaxing it with the learned potential PET-OMat"}, "values": {"sites": {"Ru": {"isomer_shift_mm_per_s": -0.52, "quadrupole_coupling_mm_per_s": 0.36, "Vzz_1e21_V_per_m2": 4.69, "asymmetry": 0.58, "Vzz_axis": "at 76° to its shortest bond (to Sn)"}}}, "ground_state": {"method": "r²SCAN", "program": "dft", "energy_above_hull_meV_per_atom": 38, "magnetic_order": "none"}, "notes_on_the_results": {"notes": ["By Löwdin's projections, Ru's d orbitals hold 7.54 electrons, and dxy + dx²−y² − (dxz + dyz)/2 − dz² is −0.05, with z along the axis of Vzz. These counts move charge from anions to cations, so they compare only between sites with like neighbours, and to about 0.03 electron. A positive imbalance makes Vzz more positive, but uneven p orbitals, which aren't counted, often outweigh it."]}, "run_times": {"this_property": ["r²SCAN single point with electric field gradients (11 atoms, 9×9×9 k-mesh): 16 s on 16 vCPUs (AMD EPYC).", "r²SCAN single point with electric field gradients (11 atoms, 7×7×7 k-mesh): 26 s on 4 vCPUs (AMD EPYC).", "r²SCAN single point (11 atoms, 7×7×7 k-mesh): 42 s on 4 vCPUs (AMD EPYC).", "Together these used 8.8 vCPU-minutes."]}}